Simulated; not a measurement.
{"formula": "ZnPo", "space_group": "F-43m", "property": "band gap", "method": {"name": "HSE06, without phonons or spin–orbit coupling, but for the values that name the coupling", "program": "dft", "known_error": "We have no test against measurement on compounds of Po or At, and in our tests on 56 of Tl, Pb or Bi, HSE06 without spin–orbit coupling missed the measured gap by 0.5 eV on average, and was usually too wide."}, "notes": ["The change that spin–orbit coupling makes to the gap is from HSE06 made self-consistent with it.", "In our tests on 16 gaps under 4 eV, HSE06 with the coupling was 0.2 eV narrower than measured on average, and it can be 1 eV narrower in an ionic crystal.", "The remaining notes are on the crystal's structure and ground state.", "Nearly all the compounds of Po from which the hull is built are copies of like elements' compounds, so a missing competing phase is likelier than usual."], "caution": "Some of these results are doubtful; see the notes after them.", "structure": {"cell": {"a": 6.288}, "sites": [["Zn", "4a", 0, 0, 0], ["Po", "4c", 0.25, 0.25, 0.25]], "relaxed_in": "r²SCAN+rVV10", "starting_structure": "a measured one from the Crystallography Open Database"}, "values": {"band_gap_eV": 0.54, "gap_type": "direct", "valence_top_at": "Γ", "conduction_bottom_at": "Γ", "least_direct_gap_eV": 0.54, "band_gap_with_spin_orbit_eV": 0.0}, "ground_state": {"method": "r²SCAN+rVV10", "program": "dft", "energy_above_hull_meV_per_atom": 0, "band_gap_eV": 0.17, "band_gap_with_spin_orbit_eV": 0.0, "magnetic_order": "none"}, "notes_on_the_results": {"notes": ["With the coupling, any gap is under 0.05 eV."]}, "run_times": {"this_property": ["HSE06 single point (2 atoms, 6×6×6 k-mesh): 7 s on 16 vCPUs (AMD EPYC).", "HSE06 single point with band energies (2 atoms, 6×6×6 k-mesh, bands at 2 k-points): 9 s on 16 vCPUs (AMD EPYC).", "HSE06+SOC single point (2 atoms, 6×6×6 k-mesh): 29 s on 16 vCPUs (AMD EPYC).", "Together these used 12 vCPU-minutes."]}}